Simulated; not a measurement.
{"formula": "YPt2GeSi", "space_group": "P4/nmm", "property": "plasma frequency and Fermi velocity", "method": {"name": "r²SCAN", "program": "The DFT code and BoltzTraP2 26.3.1", "known_error": "In our tests on 28 metals, its plasma frequencies missed the measured ones by 13% in the median and were mostly too high, most of all in the magnets Fe and FeSn, at 1.7 and 2.6 times the measured."}, "notes": ["BoltzTraP2 interpolated the bands from 288 irreducible k-points. The sums over the Fermi surface are at 300 K, without spin–orbit coupling. The plasma frequency is Drude's, unscreened. All electrons are taken to have one mean free path λ, which isn't calculated. Correlations that make electrons heavier are left out."], "values": {"plasma_frequency_eV": 4.71, "rms_fermi_velocity_1e5_m_per_s": 5.31, "resistivity_times_mean_free_path_1e-16_ohm_m2": 12.8, "lowest_plasma_frequency_eV": 2.94, "highest_plasma_frequency_eV": 5.38, "resistivity_times_mean_free_path_along_best_axis_1e-16_ohm_m2": 10.0, "resistivity_times_mean_free_path_along_worst_axis_1e-16_ohm_m2": 28.2}, "structure": {"origin_choice": 2, "cell": {"a": 4.208, "c": 10.049}, "sites": [["Y", "2c", 0.25, 0.25, 0.2463], ["Pt", "2a", 0.75, 0.25, 0], ["Pt", "2c", 0.25, 0.25, 0.6391], ["Ge", "2b", 0.75, 0.25, 0.5], ["Si", "2c", 0.25, 0.25, 0.8718]], "relaxed_in": "r²SCAN", "starting_structure": "a calculated one from the Open Quantum Materials Database"}, "ground_state": {"method": "r²SCAN", "program": "dft", "energy_above_hull_meV_per_atom": 0, "magnetic_order": "none"}, "notes_on_the_results": {"notes": ["The plasma frequency is 5.38 eV in the ab plane and 2.94 along c, with a root mean square of 4.71. On their own k-mesh, these sums have 0.54 states per eV and atom at the Fermi level.", "The resistivity times λ is 10.0 × 10⁻¹⁶ Ω m² in the ab plane and 28.2 along c, with a harmonic mean of 12.8."]}, "run_times": {"this_property": ["r²SCAN single point with band energies (10 atoms, 256 k-points, bands at 50 k-points): 17 s on 4 vCPUs (AMD EPYC).", "r²SCAN single point with band energies, 4 runs (10 atoms, 256 k-points): from 9 s (bands at 126 k-points) to 13 s (bands at 320 k-points) on 16 vCPUs (AMD EPYC), summing to 44 s.", "BoltzTraP2, band interpolation and Boltzmann transport, 3 runs (10 atoms, 6 bands): from 3 s (126 irreducible k-points) to 7 s (50 irreducible k-points) on 4 vCPUs (AMD EPYC), summing to 14 s.", "Together these used 14 vCPU-minutes."]}}